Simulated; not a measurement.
{"formula": "AgMn2S4", "space_group": "Fd-3m", "property": "Bader charges", "method": {"name": "r²SCAN, with Bader's analysis of the density", "program": "our DFT code", "known_error": "In our tests on over 100 crystals, our DFT code's and VASP's mean charges of an element differed by 0.01 e in the median, and by about 0.3 e at most, in perchlorates, where our DFT code's match a calculation with all the electrons."}, "notes": ["A Bader charge is not an oxidation state: in a salt it's usually smaller, and in an alloy it also counts how the atoms share the space.", "Our own script averages the atoms' charges, and gives any maximum of the density on a bond between two like atoms of a non-metal or metalloid to those atoms.", "Electrons between the atoms, as in an electride, count as an atom's unless the density has a maximum there.", "The remaining notes are on the crystal's structure and ground state.", "Without a U, r²SCAN can turn an insulating sulfide or selenide with moments into a metal, as r²SCAN did GaV₄S₈ in our tests, though most such metals had no gap in HSE06 either.", "r²SCAN can give a metal moments that are too large, or that the real one lacks, and can choose the wrong order."], "structure": {"origin_choice": 2, "cell": {"a": 10.205}, "sites": [["Ag", "8a", 0.125, 0.125, 0.125], ["Mn", "16d", 0.5, 0.5, 0.5], ["S", "32e", 0.2636, 0.2636, 0.2636]], "relaxed_in": "r²SCAN", "starting_structure": "a calculated one from the Alexandria database"}, "values": {"mean_charges_e": {"Ag": 0.48, "Mn": 1.35, "S": -0.8}, "mean_basin_volumes_Å3": {"Ag": 20.8, "Mn": 9.9, "S": 23.1}}, "ground_state": {"method": "r²SCAN", "program": "our DFT code", "energy_above_hull_meV_per_atom": 0, "magnetic_order": "ferromagnetic"}, "run_times": {"this_property": ["Our DFT code, r²SCAN single point with Bader charges (14 atoms, 7×7×7 k-mesh, spin-polarised): 60 s on 4 vCPUs (AMD EPYC)."]}}